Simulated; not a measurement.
{"formula": "LaRh4Zn8", "space_group": "I4/mmm", "property": "optical response and colour of a metal", "method": {"name": "r²SCAN", "program": "dft", "known_error": "In our tests on 21 metals, its reflectance near 633 nm missed the measured one by 4 percentage points in the median, but by 19 to 28 in copper, TiN and AuAl₂, and in an earlier test by 38 in VN."}, "notes": ["The spectrum is that of independent particles, without local fields or spin–orbit coupling. The free electrons' damping isn't calculated, but taken as 0.1 eV. The transitions between bands are smeared by 0.1 eV, and their lifetimes, which would smooth peaks and dips, are left out.", "A reflectance is a flat surface's at normal incidence, and the colour is that of its mirror reflection in daylight. They and ε are means over polarisations. The film is free-standing and has that mean ε, and the sunlight is AM1.5G. The sphere is far smaller than the wavelength, and a value for a range is a mean over photon energy.", "r²SCAN misplaces the f levels of La, so the transitions from or to them are unreliable.", "The lowest plasmon is taken as the first energy at which ε₁ rises through zero with an ε₂ under 2, or under 5 if that zero is sharp. The strongest peak of energy loss can lie far higher. Over 8 eV ε₁ often grazes zero, so the plasmon can be many eV wide, and another zero could have counted. Its energy hasn't been tested against measurement."], "values": {"unscreened_plasma_energy_of_free_electrons_eV": 4.42, "least_unscreened_plasma_energy_over_polarisations_eV": 2.96, "polarisation_of_plasmon_and_onset": "across c", "lowest_plasmon_eV": 13.22, "interband_onset_eV": null, "reflectance_percent": {"450 nm": 50, "550 nm": 49, "633 nm": 53, "650 nm": 55}, "permittivity_at_633_nm": {"ε1": -3.5, "ε2": 13}, "interband_ε2": {"0.5 eV": 88, "0.75 eV": 65, "1 eV": 38, "1.25 eV": 26, "1.5 eV": 18, "2 eV": 12, "3 eV": 12, "5 eV": 6.5}, "plasmonic_quality_−ε1/ε2_at_633_nm": 0.28, "colour_CIELAB": {"L*": 76, "a*": 1, "b*": 0, "C*": 1}, "sunlight_absorbed_by_an_opaque_piece_percent": 37, "daylight_through_a_10_nm_film_percent": 31, "width_of_hyperbolic_range_eV": 0.0, "absorption_of_a_small_sphere_in_water_um2_per_um3": {"400 to 700 nm": 19, "700 to 1350 nm": 4.9}, "mean_interband_ε2_from_800_to_2500_nm": 44}, "structure": {"cell": {"a": 8.539, "c": 5.586}, "sites": [["La", "2a", 0, 0, 0], ["Rh", "8f", 0.25, 0.25, 0.25], ["Zn", "8i", 0.3458, 0, 0], ["Zn", "8j", 0.2715, 0.5, 0]], "relaxed_in": "r²SCAN", "starting_structure": "a calculated one from the Alexandria database"}, "ground_state": {"method": "r²SCAN", "program": "dft", "energy_above_hull_meV_per_atom": 73, "magnetic_order": "none"}, "notes_on_the_results": {"notes": ["The free electrons' plasma energy is 4.42 eV (5.0 across c and 3.0 along c). The plasmon is given for light polarised across c, where the crystal conducts best. That polarisation's ε₁ first rises through zero at 6.95 eV, but with an ε₂ of 4.0 that is too damped to count as a plasmon. With such a loss a zero counts only if its width is under a fifth of its energy, and this one's width is 3.65 eV. The lowest zero that is sharp, or has little loss, is the plasmon at 13.22 eV.", "Up to 8 eV, the mean ε₂ of the transitions between bands has a local peak of 5.5 at 7.4 eV. For light polarised across c, the ε₂ of the transitions between bands is already over 1 at 0.3 eV, the lowest energy that is looked at, so no onset is given. A clear window, in which it stays under 1 just above the plasmon, is looked for only where the plasmon lies under 5 eV.", "At 633 nm, by axis, ε is −5.5 + 12i across c and 0.51 + 13i along c. Depending on the polarisation, it reflects 57% across c and 46% along c, a contrast of 10 points by the unrounded values.", "The absorption of a small sphere of it in water has no strong, clear peak between 0.5 and 5 eV, but rises to 79 μm² per μm³ by 5 eV. The sphere's plasmon needs ε₁ near −3.5 and a small ε₂.", "From 1.91 eV to 3.86 eV, ε₁ is negative for one polarisation and positive for another, and that is the widest of several such stretches. But to count as hyperbolic it has to be larger in size than ε₂ in both, and no such range is 0.05 eV wide. Within that stretch it comes nearest at 2.96 eV, where ε is −3.8 + 12i across c and 3.6 + 13i along c."]}, "run_times": {"this_property": ["r²SCAN single point with independent-particle optics (13 atoms, 320 k-points, 80-point k-mesh for the optics, 184 bands, k·p interpolation between the k-points): 2.5 min on 4 vCPUs (AMD EPYC)."]}}